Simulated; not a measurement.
{"formula": "Mg3Sb2", "space_group": "P-3m1", "property": "the gap and the moments in a hybrid functional", "method": {"name": "a hybrid functional, starting from the crystal as relaxed in r²SCAN+rVV10", "program": "dft", "settings": {"hybrid": "r2SCANh"}, "run_in": "r²SCANh", "as_run": ["The DFT code calculated the crystal as relaxed in r²SCAN+rVV10, with no atom moved, in r²SCANh, which has 10% exact exchange at every range, with the rest of exchange and correlation from r²SCAN."], "in_general": "Bands and any moments are made self-consistent in the hybrid from the ground state's magnetic order, with atoms held and without spin–orbit coupling. The less a crystal screens, the more exact exchange it needs. In our tests against 125 nonmagnetic solids' measured gaps, HSE06 was mostly nearer where PBE0 gave under 5 eV, which averaged 0.5 too wide. PBE0 was nearer above. Beyond 6.5 eV both fell short. The DFT code gives the levels and the moments, and our own scripts find the band edges among them."}, "notes": ["The DFT code calculated the crystal as relaxed in r²SCAN+rVV10, with no atom moved, in r²SCANh, which has 10% exact exchange at every range, with the rest of exchange and correlation from r²SCAN."], "structure": {"cell": {"a": 4.554, "c": 7.216}, "sites": [["Mg", "1a", 0, 0, 0], ["Mg", "2d", "1/3", "2/3", 0.3666], ["Sb", "2d", "1/3", "2/3", 0.7721]], "relaxed_in": "r²SCAN+rVV10", "starting_structure": "a measured one from the Crystallography Open Database"}, "values": {"band_gap_by_r²SCANh_in_eV": 0.94}, "notes_on_the_results": {"notes": ["Band gap (r²SCANh): 0.94 eV, indirect, from Γ to K. The least direct gap is 2.18 eV, at M. r²SCAN+rVV10's own gap is 0.56 eV, and its least direct gap is 1.76 eV."]}, "run_times": {"this_calculation": ["r²SCANh single point (5 atoms, 144 k-points): 11 s on 16 vCPUs (AMD EPYC).", "r²SCANh single point with band energies (5 atoms, 144 k-points, bands at 2 k-points): 30 s on 16 vCPUs (AMD EPYC).", "Together these used 11 vCPU-minutes."]}}